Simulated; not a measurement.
{"formula": "RaV(PO4)2", "space_group": "C2/m", "property": "band gap", "method": {"name": "HSE06, without phonons or spin–orbit coupling, but for the values that name the coupling", "program": "dft", "known_error": "In our tests on seven magnetic oxides of Ti or V, HSE06's gap was 0.9 to 2.2 eV wider than the measured one."}, "notes": ["Whether the gap is direct is judged in the zone of the magnetic cell, which is twice as large as the crystal's primitive cell and folds its bands.", "Excitations within a partly filled d shell can absorb light far below this gap.", "That is with the moments along c, and is only an estimate, since a magnet's band edges may be other states in the two methods.", "The remaining notes are on the crystal's structure and ground state.", "Nearly all the compounds of Ra from which the hull is built are copies of like elements' compounds, so a missing competing phase is likelier than usual.", "r²SCAN+U can choose the wrong magnetic order, or give one to a crystal that really has none.", "A U can give moments to a compound with one d electron that really has none, as it does the metal SrVO₃, and VO₂, whose ions really pair."], "values": {"band_gap_eV": 3.03, "gap_type": "indirect", "least_direct_gap_eV": 3.11, "band_gap_with_spin_orbit_eV": 3.03, "sizes_of_the_largest_moments_within_atomic_spheres_μB": {"V": 0.79}}, "structure": {"cell": {"a": 8.182, "b": 5.211, "c": 7.931, "beta": 95.57}, "sites": [["Ra", "2a", 0, 0, 0], ["V", "2c", 0, 0, 0.5], ["P", "4i", 0.3692, 0, 0.6994], ["O", "4i", 0.2227, 0, 0.5606], ["O", "4i", 0.3179, 0, 0.8779], ["O", "8j", 0.0273, 0.2576, 0.3249]], "relaxed_in": "r²SCAN+U (U = 1 eV on V)", "starting_structure": "a guess, made by putting other elements into another crystal's structure, with its cell estimated from like compounds, by learned potentials and a fit to DFT's volumes"}, "ground_state": {"method": "r²SCAN+U", "program": "dft", "energy_above_hull_meV_per_atom": 0, "band_gap_eV": 1.39, "band_gap_with_spin_orbit_eV": 1.39, "magnetic_order": "antiferromagnetic"}, "notes_on_the_results": {"notes": ["Spin–orbit coupling doesn't change the gap in r²SCAN+U on this structure, and so is taken not to change HSE06's."]}, "run_times": {"this_property": ["HSE06 single point with band energies (24 atoms, 24 k-points, bands at 6 k-points, spin-polarised): 58 s on 32 vCPUs (Intel Xeon)."]}}